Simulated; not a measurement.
{"formula": "C22H44N2O4", "space_group": "P-1", "property": "band gap under pressure", "method": {"name": "r²SCAN+rVV10, from cells of slightly less and more volume with the shape and atoms relaxed, at 0 K", "program": "dft", "known_error": "In our tests of r²SCAN on nine mostly stiff crystals without moments, the gap's dE/d ln V was on average 1.0 eV from the measured one and its dE/dP 7 meV per GPa, though a soft crystal's error per GPa can be many times that."}, "notes": ["Its molecules, chains or layers are only weakly bound to one another, so the modulus, and any slope per GPa, is rough.", "The remaining notes are on the crystal's structure and ground state.", "In a crystal of molecules, the gap in r²SCAN+rVV10 was typically 35 to 45% narrower than by G₀W₀ in our tests."], "structure": {"cell": {"a": 4.934, "b": 5.322, "c": 22.726, "alpha": 96.26, "beta": 90.13, "gamma": 112.98}, "sites": [["C", "2i", -0.017, 0.3955, 0.3059], ["C", "2i", 0.0798, 0.7414, 0.922], ["C", "2i", 0.1099, 0.9485, 0.8786], ["C", "2i", 0.2092, 0.3429, 0.0468], ["C", "2i", 0.2769, 0.9391, 0.6271], ["C", "2i", 0.2669, 0.477, 0.2733], ["C", "2i", 0.2935, 0.6878, 0.2312], ["C", "2i", 0.3722, 0.3995, 0.5151], ["C", "2i", 0.3948, 0.0285, 0.8459], ["C", "2i", 0.4207, 0.2293, 0.8013], ["C", "2i", 0.4835, 0.2714, 0.5606], ["H", "2i", -0.0265, 0.5759, 0.3328], ["H", "2i", 0.0788, 0.136, 0.1536], ["H", "2i", 0.0989, 0.5589, 0.8981], ["H", "2i", 0.0966, 0.1334, 0.9028], ["H", "2i", 0.147, 0.1473, 0.3516], ["H", "2i", 0.2078, 0.6847, 0.7256], ["H", "2i", 0.1055, 0.6045, 0.1988], ["H", "2i", 0.2287, 0.4934, 0.0163], ["H", "2i", 0.2297, 0.1653, 0.0213], ["H", "2i", 0.2665, 0.8284, 0.9546], ["H", "2i", 0.2237, 0.238, 0.4822], ["H", "2i", 0.2332, 0.1397, 0.7688], ["H", "2i", 0.2443, 0.5067, 0.5374], ["H", "2i", 0.2774, 0.2925, 0.2485], ["H", "2i", 0.2802, 0.8702, 0.2562], ["H", "2i", 0.3973, 0.4336, 0.0788], ["H", "2i", 0.4101, 0.8423, 0.823], ["H", "2i", 0.3604, 0.5708, 0.4072], ["H", "2i", 0.4033, 0.4145, 0.8243], ["H", "2i", 0.4065, 0.8573, 0.4595], ["H", "2i", 0.4555, 0.5582, 0.3054], ["H", "2i", 0.4166, 0.8825, 0.1218], ["O", "2i", 0.2319, 0.1063, 0.591], ["O", "2i", 0.5092, 0.9075, 0.6315], ["N", "2i", 0.0354, 0.815, 0.6567]], "relaxed_in": "r²SCAN+rVV10", "starting_structure": "a measured one from the Crystallography Open Database"}, "values": {"gap_slope_with_pressure_meV_per_GPa": 228, "gap_slope_with_log_volume_eV": -2.75, "least_direct_gap_slope_with_log_volume_eV": -2.75, "hydrostatic_bulk_modulus_GPa": 12.1}, "ground_state": {"method": "r²SCAN+rVV10", "program": "dft", "energy_above_hull_meV_per_atom": 72, "band_gap_eV": 5.74, "magnetic_order": "none"}, "notes_on_the_results": {"notes": ["With 2% less and more volume (steps of 0.02 in ln V), and the shape and atoms relaxed, the pressure changes by +0.26 and −0.22 GPa, which is a bulk modulus of 12.1 GPa. Each 1% of volume changes a by 0.34%, b by 0.29% and c by 0.28%, and the angles too.", "The r²SCAN+rVV10 gap changes by +56 meV when squeezed and by −54 meV when stretched, so dE/d ln V is −2.75 eV and dE/dP is 227.8 meV per GPa.", "The gap stays direct, so the least direct gap has nearly the same slope."]}, "run_times": {"this_property": ["r²SCAN+rVV10 relaxation in a fixed cell, 11 runs (72 atoms, 84 k-points): from 31 s (7 steps) to 3.1 min (8 steps) on 16 vCPUs, summing to 18 min.", "r²SCAN+rVV10 single point with band energies, 3 runs (72 atoms, 25 k-points, bands at 36 k-points): 19 to 30 s each on 16 vCPUs (Intel Xeon), summing to 73 s.", "Together these used 5.1 vCPU-hours."]}}